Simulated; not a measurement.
{"series": "Knocking atoms off Si(100)-(2×1), with one Cl on each dimer atom, then modified (Cl replaced by F: 6 in the cell, or 5.1 per nm²), along the normal", "what_changes": "the kicked atoms", "about": "These values are gathered from the members' own records, and the series may have further members that aren't given here. A pair of members is compared in the methods that have both. The methods disagree on it if two put it in opposite orders, each by more than any stated margin, and it's otherwise too close to tell if one is within that margin. Signs are counted likewise. A percentage is null where the mean size is within the margin. Agreement between methods doesn't show that they're right.", "quantities": [{"quantity": "the least kick that takes it off, in eV", "methods_and_checks": ["Molecular dynamics in r²SCAN in VASP, on few k-points, with each threshold found to within 3%. Where surfaces are compared, each has one site, chosen for its few bonds to the host, and beside a foreign atom if any is. It needn't be the easiest site. A group's atoms all get the same velocity, and the threshold for a recoil of just one of them could be quite different. A sample was searched again in other functionals. Three thresholds in r²SCAN were checked against electron-beam damage. A threshold's largest part is the energy to free an atom, which was checked by 24 elements' cohesive energies, without zero-point or spin–orbit terms. In r²SCAN those are a mean of 0.36 eV (6%) off, and the differences between elements 0.51 eV (25%), of which 94% have the right sign. The three thresholds meet the marks that were set beforehand, but those differences miss theirs, of 20%, so a comparison between elemental solids is rough."], "members": [{"member": "F from atom 73, with 1 bond to Si", "r²SCAN": 6.75}, {"member": "SiF from atom 48, with 3 bonds to Si", "r²SCAN": 8.12}]}, {"quantity": "the frozen removal energy, in eV", "methods_and_checks": ["In VASP, on few k-points. The energy to take the kicked atoms far away with every atom frozen, theirs and the slab's, as single points on the r²SCAN structure. The slab and the free atoms are each neutral, and each the lowest that a few starting spins led to. The other methods start from r²SCAN's electronic states, and only rVV10 has long-range dispersion. Nothing relaxes, so it's more than a desorption energy. It can't be measured."], "members": [{"member": "F from atom 73, with 1 bond to Si", "r²SCAN": 5.72, "r²SCAN+rVV10": 5.76, "PBEsol": 6.09, "RPBE": 5.5, "HSE06": 5.61}, {"member": "SiF from atom 48, with 3 bonds to Si", "r²SCAN": 6.31, "r²SCAN+rVV10": 6.49, "PBEsol": 6.16, "RPBE": 5.48, "HSE06": 6.44}], "agreement": {"margin": 0.1, "all methods": {"on_each_member's_sign": {"agree": 2, "disagree": 0}, "on_each_pair's_order": {"agree": 0, "disagree": 0, "too_close_to_tell": 1}}, "r²SCAN+rVV10 against r²SCAN": {"on_each_member's_sign": {"agree": 2, "disagree": 0}, "on_each_pair's_order": {"agree": 1, "disagree": 0}, "mean_difference": 0.11, "mean_absolute_difference_as_percent_of_the_mean_size": 1.8, "mean_absolute_difference_in_changes_between_members_as_percent_of_their_mean_size": 23.7}, "PBEsol against r²SCAN": {"on_each_member's_sign": {"agree": 2, "disagree": 0}, "on_each_pair's_order": {"agree": 0, "disagree": 0, "too_close_to_tell": 1}, "mean_difference": 0.11, "mean_absolute_difference_as_percent_of_the_mean_size": 4.3, "mean_absolute_difference_in_changes_between_members_as_percent_of_their_mean_size": 88.1}, "RPBE against r²SCAN": {"on_each_member's_sign": {"agree": 2, "disagree": 0}, "on_each_pair's_order": {"agree": 0, "disagree": 0, "too_close_to_tell": 1}, "mean_difference": -0.525, "mean_absolute_difference_as_percent_of_the_mean_size": 8.7, "mean_absolute_difference_in_changes_between_members_as_percent_of_their_mean_size": 103.4}, "HSE06 against r²SCAN": {"on_each_member's_sign": {"agree": 2, "disagree": 0}, "on_each_pair's_order": {"agree": 1, "disagree": 0}, "mean_difference": 0.01, "mean_absolute_difference_as_percent_of_the_mean_size": 2.0, "mean_absolute_difference_in_changes_between_members_as_percent_of_their_mean_size": 40.7}}}]}